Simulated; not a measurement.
{"formula": "NiCoSnF6", "space_group": "P312", "property": "Bader charges", "method": {"name": "r²SCAN+U (U = 2.4 eV on Ni and 2.3 eV on Co), with Bader's analysis of the density", "program": "our DFT code", "known_error": "In our tests on over 100 crystals, our DFT code's and VASP's mean charges of an element differed by 0.01 e in the median, and by about 0.3 e at most, in perchlorates, where our DFT code's match a calculation with all the electrons."}, "notes": ["A Bader charge is not an oxidation state: in a salt it's usually smaller, and in an alloy it also counts how the atoms share the space.", "Our own script averages the atoms' charges, and gives any maximum of the density on a bond between two like atoms of a non-metal or metalloid to those atoms.", "The values leave out spin–orbit coupling.", "The remaining notes are on the crystal's structure and ground state.", "In our tests on five chlorides and bromides, the gap in r²SCAN with a U was up to 1.5 eV too narrow. We have tested no fluoride, whose gap may be several eV too narrow.", "r²SCAN+U can choose the wrong magnetic order, or give one to a crystal that really has none."], "structure": {"cell": {"a": 5.327, "c": 5.112}, "sites": [["Ni", "1a", 0, 0, 0], ["Co", "1c", "1/3", "2/3", 0], ["Sn", "1f", "2/3", "1/3", 0.5], ["F", "6l", 0.0232, 0.3285, 0.2133]], "relaxed_in": "r²SCAN+U (U = 2.4 eV on Ni and 2.3 eV on Co)", "starting_structure": "a calculated one from the Alexandria database"}, "values": {"mean_charges_e": {"Ni": 1.49, "Co": 1.54, "Sn": 1.72, "F": -0.79}, "mean_basin_volumes_Å3": {"Ni": 8.8, "Co": 9.2, "Sn": 20.0, "F": 14.6}}, "ground_state": {"method": "r²SCAN+U", "program": "our DFT code", "energy_above_hull_meV_per_atom": 56, "magnetic_order": "antiferromagnetic"}, "run_times": {"this_property": ["Our DFT code, r²SCAN+U single point with Bader charges (18 atoms, 196 k-points, spin-polarised): 35 s on 16 vCPUs (AMD EPYC)."]}}